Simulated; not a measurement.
{"formula": "Zn2SnO4", "space_group": "P4_122", "property": "a calculation that gave no result", "of": {"calculation": "a search for hops in a learned potential", "settings": {"ion": "O", "by": "interstitial"}}, "method": {"name": "a search for hops in a learned potential, for the crystal as relaxed in r²SCAN", "program": "UPET 0.3.1, and the DFT code"}, "notes": ["The remaining notes are on the crystal's structure and ground state.", "The gap of an oxide of Zn, Cd, In or tetravalent Sn in r²SCAN is often half the real one."], "structure": {"cell": {"a": 6.133, "c": 8.616}, "sites": [["Zn", "4a", 0, 0.2248, 0], ["Zn", "4c", 0.2539, 0.2539, 0.375], ["Sn", "4b", 0.5, 0.2339, 0], ["O", "8d", 0.0103, 0.2553, 0.756], ["O", "8d", 0.2574, 0.4775, 0.9901]], "relaxed_in": "r²SCAN", "starting_structure": "a calculated one from the Alexandria database"}, "ground_state": {"method": "r²SCAN", "program": "dft", "energy_above_hull_meV_per_atom": 8, "magnetic_order": "none"}, "notes_on_the_results": {"notes": ["No barrier is given for interstitial O, since the search in the learned potential failed to reach the saddle of a hop that may decide the barrier, and a second search, in PET-OMat, gave no sound path either. So DFT had no sound path to calculate. The search ran in the learned potential PET-MAD, in a supercell of 56 atoms that repeats every 8.7 Å, with the crystal's lattice held. The interstitial and its saddles were then relaxed again in a cell of 280 atoms (16.2 Å), whose energies are given. The potential has no notion of charge. The interstitial can rest in several forms. Form A is at (0.11, 0.30, 0.20), with 2 Zn at 1.99 Å and 1 O at 1.49 Å. Form B, which is 0.03 eV higher, is at (0.50, 0.13, 0.22), with 1 Zn at 2.03 Å, 1 Sn at 2.06 Å and 1 O at 1.45 Å. Form C, which is 0.04 eV higher, is a pair of O atoms 1.45 Å apart that share one O2 site. Form D, which is 0.07 eV higher, is a pair of O atoms 1.44 Å apart that share one O2 site. Form E, which is 0.07 eV higher, is at (0.40, 0.26, 0.22), with 1 Zn at 1.97 Å, 1 Sn at 2.07 Å and 1 O at 1.44 Å. Form F, which is 0.08 eV higher, is at (0.18, 0.00, 0.07), with 2 Zn at 1.96 to 1.99 Å and 1 O at 1.48 Å. Form H, which is 0.26 eV higher, is at (0.16, 0.50, 0.06), with 2 Zn at 1.98 to 2.05 Å and 1 O at 1.45 Å. Form G is 0.08 eV higher. Energies are counted from the interstitial's lowest form. The interstitial's lowest hops are one from form A to form F, in which 2 atoms move together, by 0.84 and 0.79 Å, with its saddle at 0.08 eV; one from form C to form H, in which the interstitial only turns in place, 2 atoms moving by 0.82 and 0.75 Å, at 0.30 eV; one from form B to form D, in which 2 atoms move together, by 0.98 and 0.75 Å, at 0.36 eV; one from form C to form E, in which the interstitial only turns in place, 2 atoms moving by 0.97 and 0.75 Å, at 0.36 eV; one from form C to form D, in which the interstitial only turns in place, 2 atoms moving by 0.99 and 0.97 Å, at 0.36 eV. Of 80 candidate hops, 38 were followed to a saddle, and 17 of those proved to be several hops in a row. As the potential relaxes them, without DFT, the hops that it followed to a saddle cross the crystal along c at 0.75 eV, which is at best an upper limit. That figure doesn't count as a value. Halfway along, and roughly relaxed by the potential in the smaller cell, 2 hops whose saddles weren't reached lie at 0.34 eV and 0.36 eV. The search broke down there, so that is no result. Their bands had their highest images at 21.46 eV and 19.75 eV when given up, which is no result either. The search was then repeated with PET-OMat as the potential. As the potential relaxes them, without DFT, the hops that it followed to a saddle cross the crystal along c at 0.58 eV, which is at best an upper limit. That figure doesn't count as a value. Halfway along, and roughly relaxed by the potential in the smaller cell, 2 hops whose saddles weren't reached lie at 0.21 eV and 0.28 eV. The search broke down there, so that is no result. Their bands had their highest images at 19.53 eV and 3.34 eV when given up, which is no result either. Every barrier, place, length and energy here, but the perfect crystal's, comes from structures that the learned potential relaxed and DFT didn't. Fixed settings of the search for hops, unless a run says otherwise: BFGS relaxes the defect's forms to 0.015 eV/Å or for 150 steps, whichever comes first. A band starts with 5 to 9 images between its ends, and has springs of 1 eV/Å² and the improved tangent. FIRE moves it to 0.3 eV/Å or for 25 steps, and then, with its top image climbing and looser limits for the others, to 0.04 eV/Å or for 80 steps. A band that passes a resting place is split there. A top image that hasn't settled is then moved on its own, by BFGS. A hop is given up if its ends relax to other places, if over 0.12 eV/Å is left on its top image, or if an atom jumps over 2.2 Å between images. In a larger cell BFGS relaxes each form and saddle to 0.01 eV/Å or for 110 steps, with a saddle kept from moving along its band. Any band still running 120 minutes into the search is stopped, and so is any relaxation at 180 minutes. Within one search, any second potential only recalculates the energies, with no atom moved, and its figures aren't given here."]}, "run_times": {"this_calculation": ["The learned potential PET-MAD, relaxations and nudged elastic bands for an interstitial's hops (57 atoms, at least 38 paths, minima and saddles relaxed again with 281 atoms): 2.1 h on 16 vCPUs (AMD EPYC).", "The learned potential PET-OMat, relaxations and nudged elastic bands for an interstitial's hops (57 atoms, at least 39 paths, minima and saddles relaxed again with 281 atoms): 1.8 h on 16 vCPUs (AMD EPYC).", "Together these used 62 vCPU-hours."]}}